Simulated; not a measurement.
{"material": "amorphous HfO₂", "defect": "interstitial Co", "method": "These results are calculated by density functional theory, in the hybrid HSE06 unless a key names another functional. The film is modelled by 6 periodic cells, with no surface, which were chosen from 12 for a low energy and a wide gap. First the learned potential PET-MAD-S 1.6 quenched them from the melt at about 70 K/ps, with springs to keep hot anions from pairing. r²SCAN then aged each by keeping whichever of over 100 local disturbances lowered it, and r²SCAN+rVV10 relaxed it to zero stress. Plain r²SCAN then relaxed its atoms once more. Each site is a random hollow of a cell. The film only relaxes about the defect, and isn't melted or annealed with it, so an impurity that was there during growth may be bonded otherwise. The search can move the defect by a bond or more, and to another place at each charge. Our plane-wave PAW DFT code relaxed each charge at fixed volume and spin, first in r²SCAN (500 eV) from distorted starts and from the neighbouring charges' structures, and then in HSE06 (450 eV) from the best of those, and at some sites also from the bond that two holes make in the cell with nothing added, at Γ. Spin–orbit coupling and zero-point motion are left out. Charged cells have Kumagai and Oba's correction, and vertical levels that of Gake et al., both in our own code, with the film's dielectric constants from perturbation theory in r²SCAN, at Γ in one to three of its cells. A carrier that is trapped away from the defect gets a point charge of its own, even in a neutral cell. Where such a neutral has one pair and no spin, the defect's point charge is shifted by the dipole of the ions' moves. With a distant carrier the correction is rough, and can be off by more than the error stated below.", "known_error": "In our tests, mostly on vacancies, H and main-group guests in oxides and nitrides, a site's thermodynamic level in HSE06 moved by 0.05 eV in VASP at the same structures (root mean square), by 0.2 in a cell four times as large, and by 0.2 with 60% more starts, which moved a mean of six sites by 0.1. Most hardly moved, and a few by 1 eV or more. Those starts moved HSE06's vertical levels by 0.4 eV, and formation energies in both HSE06 and r²SCAN by 0.2, apart from two sites in Si₃N₄. Where we compared them, HSE06's gaps of such cells lay from about 1.5 eV under measured ones (SiO₂ and AlN) to about 1 over (Nb₂O₅), so whether a level near an edge is in a real film's gap isn't settled.", "check_against_measurements": "In HSE06, eleven vertical levels in amorphous oxides were 0.9 eV from measured absorption, photoemission and detrapping energies (root mean square), which misses our bar of 0.6, though an absorption also has the attraction that these leave out. The error in a change was 1.2 eV, against 2.1 for predicting none. HSE06's thermodynamic levels in two silicate glasses failed against redox potentials in melts: under 80% of pairs were in order, and changes were worse than predicting none. A melt compensates each charge and these cells don't, and the errors follow the defect's charge, by about 1 eV for each unit.", "definitions": "A level is the Fermi level at which two relaxed charges are equal in energy, whatever barrier lies between them. A vertical level keeps the atoms of its first charge, and has no attraction between electron and hole. Each method's edges are its own highest filled and lowest empty levels of the same cell with nothing added. They can be tail states, and they and the film's own traps can lie on the miscoordinated atoms that a fast quench leaves. U is the level at which a charge gains an electron less that at which it loses one. It is given only at sites where every carrier is on or beside the defect, and the spin on the Co changes in both steps with no bond between anions made or broken, so its mean needn't be the difference of the mean levels. A carrier counts as spread if under about half of it lies in a sphere of 15 atoms' volume. So small a cell can't hold a shallow, hydrogen-like state. A state with no unpaired electron is spin-restricted. Each method has its own state of each charge, which is the lowest that it found before any correction, except that one with a spread carrier has to be 0.7 eV lower to count, and one with a carrier trapped elsewhere 0.5 eV. Charges that weren't tried can be lower, as the film itself can trap further carriers. A bond is any contact within 0.45 Å of the covalent radii's sum that no third atom bridges at over 80°. But two cations, or two anions, that have two N or O neighbours in common count as bonded only if they share a filled orbital near the gap. Formation energies have the Fermi level at the method's own valence edge, and exchange atoms with fcc Co. They leave out what the glass itself gained, where undoing the defect shows a gain. If the Co held all the change, its formal valence would be the charge. An atom's spin or share is that in its Voronoi cell. Where a state lists contacts between the film's cations, two that have an N or O neighbour in common appear only if they share a filled orbital near the gap. A real bond can be missing from that list.", "charges_tried": ["+4", "+3", "+2", "+1", "0"], "site": "3 of 6", "place_angstrom": [2.01, 3.88, 2.83], "the_host_cells_atoms_by_number_of_bonds_in_r2scan": {"Hf": {"5": 1, "6": 13, "7": 21, "8": 1}, "O": {"2": 1, "3": 49, "4": 21, "5": 1}}, "structure_before_relaxing_made_from_the_r2scan_host": {"lattice_angstrom": [[10.938, -0.028, -0.03], [-0.025, 11.198, -0.152], [-0.032, -0.155, 10.97]], "positions_angstrom": {"Hf1": [6.68, 6.66, 3.52], "Hf2": [5.98, 1.16, 1.39], "Hf3": [10.53, 9.28, 6.73], "Hf4": [8.79, 0.35, 9.76], "Hf5": [5.12, 8.15, 1.07], "Hf6": [5.06, 5.29, 9.14], "Hf7": [2.03, 9.23, 1.51], "Hf8": [10.78, 1.2, 7.3], "Hf9": [0.88, 11.02, 4.26], "Hf10": [2.1, 4.07, 8.31], "Hf11": [7.64, 8.37, 9.2], "Hf12": [6.44, 10.15, 6.79], "Hf13": [2.28, 2.23, 1.56], "Hf14": [10.41, 8.07, 0.11], "Hf15": [1.04, 5.84, 5.53], "Hf16": [5.57, 2.1, 8.78], "Hf17": [10.15, 6.3, 8.27], "Hf18": [4.31, 5.18, 5.21], "Hf19": [4.87, 4.41, 1.29], "Hf20": [6.79, 6.37, 6.71], "Hf21": [10.22, 4.42, 2.96], "Hf22": [9.7, 7.99, 3.35], "Hf23": [2.2, 5.89, 10.92], "Hf24": [1.15, -0.02, 10.28], "Hf25": [4.48, 10.11, 9.85], "Hf26": [7.17, 3.62, 3.73], "Hf27": [3.73, 8.35, 4.34], "Hf28": [1.99, 2.65, 5.27], "Hf29": [8.8, 1.16, 4.87], "Hf30": [8.14, 5.59, 0.51], "Hf31": [3.17, 10.43, 6.83], "Hf32": [6.45, 10.24, 3.34], "Hf33": [9.12, 10.87, 1.59], "Hf34": [5.0, 1.33, 5.14], "Hf35": [8.44, 3.49, 8.12], "Hf36": [10.64, 3.07, 10.77], "O37": [4.13, 3.11, 4.81], "O38": [10.12, 0.3, 3.44], "O39": [2.72, 10.81, 8.86], "O40": [5.93, 8.7, 10.24], "O41": [3.45, 8.84, 10.97], "O42": [2.77, 8.72, 6.07], "O43": [6.44, 3.84, 8.11], "O44": [6.55, 6.6, 8.76], "O45": [6.88, 2.2, 5.1], "O46": [9.47, 10.98, 6.2], "O47": [2.85, 4.48, 1.15], "O48": [9.28, 4.02, 1.08], "O49": [10.67, 6.25, 3.95], "O50": [9.57, 6.83, 1.56], "O51": [7.49, 10.39, 8.51], "O52": [5.23, 0.78, 10.31], "O53": [7.72, 0.53, 11.42], "O54": [2.3, 9.81, 3.5], "O55": [0.19, 7.32, 6.65], "O56": [2.79, 6.46, 4.64], "O57": [10.61, 10.83, 8.56], "O58": [3.47, 7.97, 2.3], "O59": [5.57, 10.28, 1.34], "O60": [8.95, 9.64, -0.3], "O61": [5.37, 0.91, 7.2], "O62": [8.14, 7.46, 4.57], "O63": [7.1, 8.33, 7.02], "O64": [10.7, 9.17, 4.68], "O65": [1.09, 4.36, 10.06], "O66": [9.1, 3.02, 3.86], "O67": [0.47, 6.8, 9.77], "O68": [8.19, 9.33, 2.62], "O69": [4.89, 10.07, 5.2], "O70": [5.29, 7.09, 5.11], "O71": [1.27, 7.32, 1.15], "O72": [0.41, 4.92, 7.39], "O73": [1.51, 1.97, 10.61], "O74": [8.54, 5.43, 7.22], "O75": [4.37, 6.29, 0.14], "O76": [7.69, 0.67, 2.88], "O77": [10.01, 2.09, 9.04], "O78": [4.01, 3.38, 8.98], "O79": [9.32, 4.5, 9.63], "O80": [0.77, 4.07, 4.46], "O81": [5.13, 5.16, 3.13], "O82": [9.46, 8.28, 8.15], "O83": [4.26, 2.41, 1.27], "O84": [7.54, 1.86, 9.11], "O85": [6.68, 6.8, 1.4], "O86": [0.9, 9.48, -0.3], "O87": [7.26, 10.9, 5.1], "O88": [6.61, 5.03, 5.09], "O89": [9.15, 2.34, 6.62], "O90": [2.61, 4.49, 6.27], "O91": [5.66, 8.41, 3.12], "O92": [1.95, 1.58, 3.46], "O93": [3.05, 0.81, 5.67], "O94": [2.23, 11.33, 0.97], "O95": [5.2, 0.71, 3.31], "O96": [0.23, 1.56, 5.35], "O97": [3.02, 5.78, 8.99], "O98": [1.09, 10.68, 6.47], "O99": [4.92, 5.58, 7.08], "O100": [10.31, 0.84, 0.31], "O101": [0.56, 3.38, 1.78], "O102": [10.72, 9.29, 1.93], "O103": [6.3, 4.62, -0.23], "O104": [8.11, 5.24, 2.87], "O105": [4.79, 9.66, 7.92], "O106": [6.48, 3.09, 1.97], "O107": [8.74, 6.89, 10.13], "O108": [1.59, 2.31, 7.4], "Co109": [2.01, 3.88, 2.83]}}, "gap_in_hse06_ev": 5.76, "gap_in_r2scan_ev": 4.62, "levels": [{"charges": "+4/+3", "above_valence_edge_in_hse06_ev": -0.16, "below_conduction_edge_in_hse06_ev": 5.92, "above_valence_edge_in_r2scan_ev": -0.28, "notes_on_hse06": ["Here it lies below the valence edge, so charge +4 is at best metastable.", "Here the spin changes on the atoms beside the Co, and hardly on the Co itself."]}, {"charges": "+3/+2", "above_valence_edge_in_hse06_ev": 1.14, "below_conduction_edge_in_hse06_ev": 4.61, "above_valence_edge_in_r2scan_ev": 0.78}, {"charges": "+2/+1", "above_valence_edge_in_hse06_ev": 3.78, "below_conduction_edge_in_hse06_ev": 1.97, "above_valence_edge_in_r2scan_ev": 2.69}, {"charges": "+1/0", "above_valence_edge_in_hse06_ev": 4.38, "below_conduction_edge_in_hse06_ev": 1.38, "above_valence_edge_in_r2scan_ev": 3.32}], "vertical_levels": [{"from_charge": "+4", "to_charge": "+3", "above_valence_edge_in_hse06_ev": 1.01, "below_conduction_edge_in_hse06_ev": 4.75}, {"from_charge": "+3", "to_charge": "+2", "above_valence_edge_in_hse06_ev": 2.48, "below_conduction_edge_in_hse06_ev": 3.27}, {"from_charge": "+2", "to_charge": "+3", "above_valence_edge_in_hse06_ev": -0.14, "below_conduction_edge_in_hse06_ev": 5.9, "notes_on_hse06": ["Here it lies within the valence band."]}, {"from_charge": "+2", "to_charge": "+1", "above_valence_edge_in_hse06_ev": 4.89, "below_conduction_edge_in_hse06_ev": 0.86}, {"from_charge": "+1", "to_charge": "+2", "above_valence_edge_in_hse06_ev": 2.38, "below_conduction_edge_in_hse06_ev": 3.38}, {"from_charge": "0", "to_charge": "+1", "above_valence_edge_in_hse06_ev": 3.13, "below_conduction_edge_in_hse06_ev": 2.63}], "u_by_charge_in_hse06_ev": {"+2": 2.64, "+1": 0.6}, "states_in_hse06": [{"charge": "+4", "unpaired_electrons": 5, "carriers": "on or beside the defect", "formation_energy_in_r2scan_ev": -4.14, "correction_included_in_hse06_ev": 2.3, "bonds_of_the_added_Co": "O at 1.83, O at 1.85, O at 1.91, O at 1.98, O at 2.18 Å", "atoms_with_most_spin": [{"atom": "Co109", "spin": 3.19}, {"atom": "O47", "spin": 0.91, "from_the_added_atom_angstrom": 1.9, "bonds": "Co at 1.85, Hf at 2.34, Hf at 2.40 Å"}, {"atom": "O71", "spin": 0.25, "from_the_added_atom_angstrom": 1.8, "bonds": "Co at 1.83, Hf at 2.17, Hf at 2.19, Hf at 2.32 Å"}, {"atom": "O56", "spin": 0.16, "from_the_added_atom_angstrom": 1.9, "bonds": "Co at 1.91, Hf at 2.15, Hf at 2.21, Hf at 2.33 Å"}], "other_minima": [{"uncorrected_energy_over_this_in_hse06_ev": -0.37, "unpaired_electrons": 3, "carriers": "some trapped elsewhere in the film"}, {"uncorrected_energy_over_this_in_hse06_ev": 0.07, "unpaired_electrons": 3}], "unpaired_electrons_tried_in_either_method": [1, 3, 5], "starts": {"HSE06": 3, "r²SCAN": 28}, "largest_force_ev_per_angstrom": 0.024, "relaxed_positions_of_atoms_that_moved_over_0.15_angstrom": {"Hf6": [5.21, 5.3, 9.03], "Hf13": [2.24, 2.02, 1.61], "Hf20": [6.94, 6.4, 6.58], "Hf23": [2.29, 6.36, 10.51], "Hf25": [4.37, 10.09, 9.96], "Hf36": [10.83, 3.26, 10.7], "O40": [5.84, 8.61, 10.18], "O41": [3.29, 8.5, 10.88], "O44": [6.67, 6.58, 8.64], "O47": [2.81, 5.23, 1.51], "O48": [9.45, 4.07, 1.03], "O49": [11.04, 6.28, 3.66], "O55": [0.07, 7.29, 6.56], "O56": [2.73, 6.39, 4.41], "O58": [3.39, 7.84, 2.34], "O59": [5.22, 10.26, 1.1], "O65": [1.39, 4.53, 10.11], "O67": [0.5, 6.99, 9.72], "O72": [0.53, 4.99, 7.47], "O79": [9.51, 4.57, 9.56], "O83": [4.07, 2.63, 1.27], "O94": [2.36, 11.25, 0.87], "O97": [3.17, 5.92, 8.76], "O99": [5.08, 5.55, 6.97], "O101": [0.8, 3.52, 1.78], "O105": [4.79, 9.81, 7.99], "Co109": [2.01, 6.46, 2.65]}}, {"charge": "+3", "unpaired_electrons": 4, "carriers": "on or beside the defect", "lowest_of_the_charges_tried_at_fermi_levels": "below 1.14 eV", "formation_energy_in_r2scan_ev": -4.42, "correction_included_in_hse06_ev": 1.46, "bonds_of_the_added_Co": "O at 1.76, O at 1.95, O at 1.97, O at 1.99, O at 2.23 Å", "atoms_with_most_spin": [{"atom": "Co109", "spin": 3.11}, {"atom": "O47", "spin": 0.4, "from_the_added_atom_angstrom": 1.8, "bonds": "Co at 1.76, Hf at 2.25, Hf at 2.28 Å"}, {"atom": "O58", "spin": 0.14, "from_the_added_atom_angstrom": 2.0, "bonds": "Co at 1.97, Hf at 2.16, Hf at 2.19, Hf at 2.23 Å"}, {"atom": "O71", "spin": 0.12, "from_the_added_atom_angstrom": 1.9, "bonds": "Co at 1.95, Hf at 2.10, Hf at 2.13, Hf at 2.27 Å"}], "unpaired_electrons_tried_in_either_method": [0, 2, 4], "starts": {"HSE06": 1, "r²SCAN": 17}, "largest_force_ev_per_angstrom": 0.013, "relaxed_positions_of_atoms_that_moved_over_0.15_angstrom": {"Hf13": [2.24, 2.03, 1.62], "Hf23": [2.24, 6.18, 10.63], "Hf36": [10.76, 3.16, 10.73], "O41": [3.39, 8.69, 10.98], "O47": [2.76, 5.14, 1.54], "O49": [11.07, 6.28, 3.64], "O55": [0.06, 7.27, 6.56], "O56": [2.77, 6.39, 4.5], "O58": [3.38, 7.83, 2.37], "O65": [1.33, 4.43, 10.13], "O79": [9.49, 4.53, 9.57], "O83": [4.08, 2.65, 1.27], "O97": [3.1, 5.86, 8.82], "Co109": [2.1, 6.35, 2.63]}}, {"charge": "+2", "unpaired_electrons": 3, "carriers": "on or beside the defect", "lowest_of_the_charges_tried_at_fermi_levels": "above 1.14 eV and below 3.78 eV", "formation_energy_in_r2scan_ev": -3.64, "correction_included_in_hse06_ev": 0.78, "bonds_of_the_added_Co": "O at 1.98, O at 1.99, O at 2.03, O at 2.07 Å", "atoms_with_most_spin": [{"atom": "Co109", "spin": 2.73}], "unpaired_electrons_tried_in_either_method": [1, 3], "starts": {"HSE06": 1, "r²SCAN": 18}, "largest_force_ev_per_angstrom": 0.045, "relaxed_positions_of_atoms_that_moved_over_0.15_angstrom": {"Hf13": [2.24, 2.08, 1.61], "Hf23": [2.23, 6.06, 10.71], "O47": [2.8, 4.96, 1.36], "O49": [10.94, 6.27, 3.74], "O65": [1.23, 4.38, 10.08], "O83": [4.14, 2.56, 1.26], "Co109": [2.12, 6.27, 2.68]}}, {"charge": "+1", "unpaired_electrons": 2, "carriers": "on or beside the defect", "lowest_of_the_charges_tried_at_fermi_levels": "above 3.78 eV and below 4.38 eV", "formation_energy_in_r2scan_ev": -0.95, "correction_included_in_hse06_ev": 0.28, "bonds_of_the_added_Co": "O at 1.97, O at 2.06, O at 2.14, O at 2.26 Å", "atoms_with_most_spin": [{"atom": "Co109", "spin": 1.94}], "unpaired_electrons_tried_in_either_method": [0, 2, 4], "starts": {"HSE06": 2, "r²SCAN": 15}, "largest_force_ev_per_angstrom": 0.021, "relaxed_positions_of_atoms_that_moved_over_0.15_angstrom": {"Hf23": [2.2, 5.98, 10.79], "O81": [5.0, 5.24, 3.08], "Co109": [2.87, 5.87, 2.68]}}, {"charge": "0", "unpaired_electrons": 1, "carriers": "on or beside the defect", "lowest_of_the_charges_tried_at_fermi_levels": "above 4.38 eV", "formation_energy_in_r2scan_ev": 2.37, "bonds_of_the_added_Co": "O at 1.96, O at 2.04, O at 2.26 Å", "atoms_with_most_spin": [{"atom": "Co109", "spin": 1.56}, {"atom": "Hf28", "spin": -0.16, "from_the_added_atom_angstrom": 2.9, "bonds": "O at 2.10, O at 2.10, O at 2.11, O at 2.17, O at 2.23, O at 2.25, O at 2.32 Å"}], "other_minima": [{"uncorrected_energy_over_this_in_hse06_ev": 0.51, "unpaired_electrons": 3}], "unpaired_electrons_tried_in_either_method": [1, 3], "starts": {"HSE06": 2, "r²SCAN": 24}, "largest_force_ev_per_angstrom": 0.01, "relaxed_positions_of_atoms_that_moved_over_0.15_angstrom": {"O37": [4.29, 3.05, 4.98], "O47": [2.84, 4.71, 1.25], "O92": [1.94, 1.4, 3.47], "Co109": [2.02, 4.64, 3.03]}}]}